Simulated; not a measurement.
{"formula": "Tl4TeSe4", "space_group": "C2/m", "property": "Bader charges", "method": {"name": "r²SCAN+rVV10, with Bader's analysis of the density", "program": "our DFT code", "known_error": "In our tests on over 100 crystals, our DFT code's and VASP's mean charges of an element differed by 0.01 e in the median, and by about 0.3 e at most, in perchlorates, where our DFT code's match a calculation with all the electrons."}, "notes": ["Sites are numbered by element in the order of the structure's list, and are given only where an element's atoms differ by 0.05 e or more.", "A Bader charge is not an oxidation state: in a salt it's usually smaller, and in an alloy it also counts how the atoms share the space.", "Our own script averages the atoms' charges, and gives any maximum of the density on a bond between two like atoms of a non-metal or metalloid to those atoms.", "Electrons between the atoms, as in an electride, count as an atom's unless the density has a maximum there.", "The values leave out spin–orbit coupling."], "caution": "The crystal's structure or ground state is in some doubt; see the notes after the results.", "structure": {"cell": {"a": 13.799, "b": 4.157, "c": 10.702, "beta": 121.57}, "sites": [["Tl", "4i", 0.1774, 0, 0.7515], ["Tl", "4i", 0.4197, 0, 0.6011], ["Te", "2a", 0, 0, 0], ["Se", "4i", 0.1777, 0, 0.2943], ["Se", "4i", 0.3884, 0, 0.0575]], "relaxed_in": "r²SCAN+rVV10", "starting_structure": "a calculated one from the Alexandria database"}, "values": {"mean_charges_e": {"Tl": 0.47, "Te": 0.9, "Se": -0.7}, "charges_of_unlike_sites_e": {"Se1": -0.76, "Se2": -0.64}, "mean_basin_volumes_Å3": {"Tl": 30.0, "Te": 22.8, "Se": 29.7}}, "ground_state": {"method": "r²SCAN+rVV10", "program": "our DFT code", "energy_above_hull_meV_per_atom": 0, "magnetic_order": "none"}, "notes_on_the_results": {"notes": ["The remaining notes are on the crystal's structure and ground state.", "The ground state's bands, in r²SCAN+rVV10, touch or overlap only slightly, and that functional can close a real gap."]}, "run_times": {"this_property": ["Our DFT code, r²SCAN+rVV10 single point with Bader charges (9 atoms, 144 k-points): 18 s on 4 vCPUs (AMD EPYC)."]}}